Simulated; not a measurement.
{"formula": "SrZr2F10", "space_group": "C2/c", "property": "Seebeck coefficient against doping and temperature", "of": {"carriers": "electrons"}, "method": {"name": "Boltzmann equation at a constant relaxation time, on r²SCAN's bands with spin–orbit coupling", "program": "The DFT code and BoltzTraP2 26.3.1", "known_error": "In our only tests with gaps over 1 eV in r²SCAN, on three oxides and TiCoSb, whose gaps reach 2.2 eV, it fell short of all 14 measured coefficients, typically by a third. Our checks add no k-points between the lines that a note describes, so a value can occasionally be off by several times what they show, above all where many bands cross near an edge, as in a supercell."}, "notes": ["Each mass is that of one parabolic band with as many electrons and the same conductivity or Seebeck coefficient.", "While one sign of carrier conducts, the coefficient depends on how the relaxation time changes with energy, and not on its length. The second set of values has scattering in proportion to the density of states, which in doped crystals missed measurements by more, nearly always falling short, and sometimes had the wrong sign.", "The highest power factor is sought among the dopings of 10¹⁷ to 10²¹ per cm³ that give the coefficient the carriers' own sign, and leave the Fermi level within 0.5 eV of the gap.", "Doping only moves the Fermi level in the static crystal's bands, which is crude at 10²¹ per cm³. Phonon drag and polarons are left out, and whether the crystal can be so doped or so heated isn't calculated.", "The remaining notes are on the crystal's structure and ground state.", "The gap of a halide in r²SCAN is typically 25 to 35% too narrow, by our tests."], "caution": "Some of these results are doubtful; see the notes after them.", "structure": {"cell": {"a": 5.801, "b": 15.696, "c": 8.803, "beta": 106.2}, "sites": [["Sr", "4e", 0, 0.0732, 0.25], ["Zr", "8f", 0.1866, 0.3487, 0.0855], ["F", "4e", 0, 0.3127, 0.25], ["F", "4e", 0, 0.8031, 0.25], ["F", "8f", 0.1325, 0.3634, 0.5693], ["F", "8f", 0.134, 0.2116, 0.0699], ["F", "8f", 0.1906, 0.0595, 0.0293], ["F", "8f", 0.2441, 0.4454, 0.2367]], "relaxed_in": "r²SCAN", "starting_structure": "a guess, made by putting other elements into another crystal's structure, and relaxing or resizing it with learned potentials"}, "values": {"net_doping_per_cm3": [1e+18, 1e+19, 1e+20, 1e+21], "seebeck_coefficient_microvolt_per_K": {"300 K": [-681, -483, -285, -96], "600 K": [-744, -545, -347, -153], "900 K": [-775, -576, -378, -180]}, "seebeck_coefficient_with_scattering_by_density_of_states_microvolt_per_K": {"300 K": [-666, -468, -269, -74], "600 K": [-721, -522, -324, -128], "900 K": [-755, -557, -358, -162]}, "seebeck_coefficient_by_axis_microvolt_per_K": {"best conducting": {"300 K": [-687, -489, -291, -106], "600 K": [-755, -556, -358, -165], "900 K": [-785, -586, -388, -189]}, "second": {"300 K": [-667, -468, -269, -70], "600 K": [-710, -512, -313, -109], "900 K": [-735, -537, -338, -135]}, "third": {"300 K": [null, null, null, null], "600 K": [null, null, null, null], "900 K": [null, null, null, null]}}, "conductivity_over_relaxation_time_1e18_per_ohm_m_s": {"300 K": [0.0066, 0.066, 0.66, 5.9], "600 K": [0.0055, 0.055, 0.55, 5.0], "900 K": [0.0046, 0.046, 0.45, 4.2]}, "conductivity_over_relaxation_time_by_axis_1e18_per_ohm_m_s": {"best conducting": {"300 K": [0.014, 0.14, 1.4, 13], "600 K": [0.013, 0.12, 1.2, 12], "900 K": [0.011, 0.11, 1.1, 10]}, "second": {"300 K": [0.006, 0.06, 0.58, 4.6], "600 K": [0.0041, 0.041, 0.4, 3.2], "900 K": [0.0028, 0.028, 0.28, 2.3]}, "third": {"300 K": [null, null, null, null], "600 K": [null, null, null, null], "900 K": [null, null, null, null]}}, "fermi_level_above_the_conduction_band_bottom_eV": {"300 K": [-0.15, -0.09, -0.03, 0.06], "600 K": [-0.35, -0.23, -0.11, 0.03], "900 K": [-0.56, -0.38, -0.21, -0.01]}, "conductivity_mass_in_electron_masses": {"300 K": [4.2, 4.2, 4.3, 4.8], "600 K": [5.1, 5.1, 5.1, 5.7], "900 K": [6.1, 6.2, 6.2, 6.8]}, "seebeck_mass_in_electron_masses": {"300 K": [4.3, 4.3, 4.2, 3.4], "600 K": [3.5, 3.5, 3.4, 3.1], "900 K": [2.9, 2.9, 2.9, 2.7]}, "highest_power_factor_over_relaxation_time_1e10_W_per_m_K2_s": {"300 K": 7.1, "600 K": 12, "900 K": 13}, "doping_at_that_power_factor_per_cm3": {"300 K": 4e+20, "600 K": 7e+20, "900 K": 9e+20}, "seebeck_coefficient_at_that_power_factor_microvolt_per_K": {"300 K": -174, "600 K": -181, "900 K": -190}, "gap_of_these_bands_eV": 6.7}, "ground_state": {"method": "r²SCAN", "program": "dft", "energy_above_hull_meV_per_atom": 26, "magnetic_order": "none"}, "notes_on_the_results": {"notes": ["The bands have a gap of 6.70 eV, against a gap of 6.70 eV without spin–orbit coupling.", "Within 0.3 eV of their bottom, the conduction bands have minima at Γ (one valley) and at the zone-boundary point k = (0, 0, 0.5) (one valley, 0.13 eV higher). Here k is in the reciprocal axes of the conventional cell. Valleys with a barrier of under 15 meV between them count as one. Where two bands cross, the interpolation can make the crossing look like a valley.", "The sums count the calculated bands' states within 1.2 eV of the band edges, with BoltzTraP2's limit on the Fermi function's argument (fd._FD_XMAX) set to 60. For the second set, our script finds the mean squared velocity at each energy in bins of 0.005 meV, on up to eight randomly shifted k-meshes.", "BoltzTraP2 interpolated the bands from 909 k-points that symmetry leaves distinct, and misses further points near the edges by about 1 meV. The crystal's lattice planes lie up to 8.5 Å apart, so each k-point near a band edge was put on a line of 16 across the zone, at right angles to those planes. As a check, the sums were repeated with lines of half as many, and with a Fourier series that is smoother from one line to the next, each time with other random shifts. That changes the given tables of Seebeck coefficients and conductivities by 5% or less, with a coefficient's size taken as at least 86 μV/K and at most 500. Any that it changes by over 5%, or doesn't give, is null, as is an axis's coefficient wherever its conductivity is. So is any mass or power factor that rests on one, or itself changes by over 10%, or whose best doping isn't settled.", "The values without an axis are for grains of all orientations side by side. In so low a symmetry the axes are the conductivity's principal ones, which are found anew at each doping and temperature. It can conduct under 5% as well along the third as it does at best, so the coefficient there is of little use."]}, "run_times": {"this_property": ["r²SCAN+SOC single point with band energies, 2 runs (26 atoms, 24 k-points): 45 s (bands at 39 k-points) and 60 s (bands at 53 k-points) on 16 vCPUs (Intel Xeon).", "r²SCAN+SOC single point with band energies, 5 runs (26 atoms, 24 k-points): from 3.7 min (bands at 170 k-points) to 7.1 min (bands at 169 k-points) on 16 vCPUs (Intel Xeon), summing to 28 min.", "BoltzTraP2, band interpolation and Boltzmann transport, 3 runs (26 atoms, 31 bands): from 41 s (457 irreducible k-points) to 48 s (909 irreducible k-points) on 4 vCPUs (AMD EPYC), summing to 2.2 min.", "BoltzTraP2, band interpolation and search for valleys (26 atoms, 31 bands, 68 irreducible k-points): 3 s on 4 vCPUs (AMD EPYC).", "Together these used 8.0 vCPU-hours."]}}